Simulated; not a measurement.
{"formula": "SrAuIn", "space_group": "P-6m2", "property": "relaxed structure and formation energy", "method": {"name": "r²SCAN", "program": "dft", "known_error": "On alloys and other crystals with few anions or none in our tests, it missed measured formation enthalpies by 0.05 eV per atom and volumes by 1.5% on average. Its competing phases and elements may have used any of our builds. Put on one zero, their energies agreed within 0.13 meV per atom in nine of ten, but about one magnetic run in fifty ended in another state."}, "notes": ["A learned potential took the relaxation's first steps, and DFT finished it. No distortion of lower symmetry was looked for, except any that an order of spins or orbitals brings, so the crystal may be unstable against one.", "The values with spin–orbit coupling rest on a further run, with no atom moved. All the others leave it out.", "The hull is built from a list of measured and predicted phases of these elements, in the same method. Most of those were relaxed by a learned potential and then loosely by DFT, which in a few left the potential's cell as it was.", "In our tests the cohesive energies of 22 transition metals missed by 0.4 eV per atom on average, and a compound carries its elements' errors in proportion.", "The states at the Fermi level are averaged over about 0.1 eV.", "The formation energy is relative to fcc Sr (ferromagnetic in r²SCAN, unlike the real metal; the moments lower that metal by about 8 meV per Sr atom), fcc Au and tetragonal In."], "values": {"formation_energy_eV_per_atom": -0.711, "energy_above_hull_meV_per_atom": 34, "cohesive_energy_eV_per_atom": 3.25, "band_gap_eV": 0.0, "states_at_fermi_level_per_eV_per_atom": 0.52, "unenhanced_sommerfeld_coefficient_mJ_per_K2_per_mol_of_atoms": 1.22, "density_g_per_cm3": 7.99, "volume_Å3_per_atom": 27.66, "magnetic_order": "none", "formation_energy_with_spin_orbit_eV_per_atom": -0.719, "band_gap_with_spin_orbit_eV": 0.0, "states_at_fermi_level_with_spin_orbit_per_eV_per_atom": 0.52, "dimensions_of_bonding": 3, "is_polar": false, "nearest_neighbours_Å": {"Au–In": 2.79, "Sr–Au": 3.46}, "neighbours": {"Sr": "6 Au at 3.46 Å, 6 In at 3.46 Å and 2 Sr at 4.11 Å", "Au": "3 In at 2.79 Å and 6 Sr at 3.46 Å", "In": "3 Au at 2.79 Å and 6 Sr at 3.46 Å"}, "lowest_mixture_of_other_formulas": [{"formula": "Sr3Au4In4", "space_group": "Immm", "share_of_atoms": 0.407, "formation_energy_eV_per_atom": -0.697, "structure_is_from": "Alexandria"}, {"formula": "Sr3Au2In4", "space_group": "C2/m", "share_of_atoms": 0.333, "formation_energy_eV_per_atom": -0.689, "structure_is_from": "Alexandria"}, {"formula": "Sr3Au3In", "space_group": "Pnma", "share_of_atoms": 0.259, "formation_energy_eV_per_atom": -0.78, "structure_is_by_analogy": true}], "energy_above_that_mixture_meV_per_atom": 5}, "structure": {"cell": {"a": 4.831, "c": 4.105}, "sites": [["Sr", "1a", 0, 0, 0], ["Au", "1d", "1/3", "2/3", 0.5], ["In", "1f", "2/3", "1/3", 0.5]], "relaxed_in": "r²SCAN", "before_relaxation": {"source": "a calculated one from the Alexandria database", "space_group": "P-6m2", "cell": {"a": 4.888, "c": 4.086}, "sites": [["Sr", "1a", 0, 0, 0], ["Au", "1d", "1/3", "2/3", 0.5], ["In", "1f", "2/3", "1/3", 0.5]]}}, "notes_on_the_results": {"notes": ["The crystal lies 34 meV per atom above another structure of this formula, one from the Materials Project in space group Pnma. That structure has a formation energy of −0.745 eV per atom and 26.4 Å³ per atom, and is listed with 12 atoms in its primitive cell. On its own mesh of k-points, that structure's gap is zero in r²SCAN. The Materials Project or the COD lists a sample in that space group.", "No lower state came from starting with parallel spins."]}, "run_times": {"relaxation_and_ground_state": ["The learned potential PET-MAD, first guess at the structure, which DFT may not use (3 atoms): 19 s on 4 vCPUs (AMD EPYC).", "r²SCAN single point, 4 runs (3 atoms): from 7 s (150 k-points, spin-polarised) to 16 s (576 k-points, spin-polarised, light settings) on 4 vCPUs (Intel Xeon), summing to 42 s.", "r²SCAN relaxation (3 atoms, 576 k-points, 5 steps): 13 s on 4 vCPUs (Intel Xeon).", "r²SCAN relaxation (3 atoms, 3,136 k-points, 5 steps): 10 s on 16 vCPUs (AMD EPYC).", "r²SCAN single point with band energies (3 atoms, 640 k-points, bands at 224 k-points): 18 s on 4 vCPUs (Intel Xeon).", "r²SCAN single point with density of states (3 atoms, 2,016 k-points): 16 s on 4 vCPUs (AMD EPYC).", "r²SCAN+SOC single point with density of states (3 atoms, 2,016 k-points): 12 s on 16 vCPUs (AMD EPYC).", "Together these used 13 vCPU-minutes."]}}